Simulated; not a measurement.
{"formula": "BaMgO2", "space_group": "Cmcm", "property": "point defect", "of": {"defect": "Nd on Ba's site"}, "method": {"name": "HSE06 supercell at one k-point, with the atoms held where r²SCAN left them after a search in PBEsol, and corrected for its size, with the 4f electrons of Nd held in the core, as many as Nd³⁺ has", "program": "VASP 6.6.1, with our DFT code for the band gap and the permittivities, and pydefect 0.10.1 for the correction", "known_error": "This sort of defect wasn't checked systematically, but donors' levels deeper than 0.1 eV were 0.3 eV from measured ones on average, and anion vacancies' 0.5 eV; any level at which the 4f shell of Nd gains or loses an electron is missing, and so is any charge that needs one."}, "notes": ["Charges from +1 to −1 were calculated, in a supercell of 48 atoms whose images lie 10.0 Å apart. There, at one mean-value k-point, away from Γ, VASP relaxed ten defect structures with PBEsol, and then, with r²SCAN, the best at each charge that the defect held. A relaxation stops, often at its first step in the second functional, once it is predicted to gain under 4 meV more in the first or 8 meV in the second, and that gain is counted. One that runs out of steps may have up to 50 meV left. The size correction (after Kumagai and Oba) uses a static permittivity of 13 to 21 by axis.", "Only the nearest neighbours are listed, so longer bonds may be left out.", "The remaining notes are on the crystal's structure and ground state.", "The gap in r²SCAN is typically 20 to 30% too narrow, by our tests."], "caution": "Some of these results are doubtful; see the notes after them.", "values": {"host_band_gap_eV": 4.68, "stable_charges": [1, 0], "further_charges_may_be_stable": true, "transition_levels": [{"charges": "+1/0", "above_valence_band_eV": null, "below_conduction_band_eV": null}]}, "structure": {"cell": {"a": 3.484, "b": 12.075, "c": 5.985}, "sites": [["Ba", "4c", 0, 0.3717, 0.25], ["Mg", "4c", 0, 0.1039, 0.25], ["O", "4a", 0, 0, 0], ["O", "4c", 0, 0.6887, 0.25]], "relaxed_in": "r²SCAN", "starting_structure": "a calculated one from the Open Quantum Materials Database"}, "ground_state": {"method": "r²SCAN", "program": "our DFT code", "energy_above_hull_meV_per_atom": 72, "magnetic_order": "none"}, "notes_on_the_results": {"notes": ["VASP then ran HSE06 on two of the defect's structures and on the perfect cell, with the atoms held. Those are the states that were stable in r²SCAN or might become so, and the hybrid hasn't tested any other charge. The valence-band top is the perfect cell's highest level, moved by r²SCAN's step from its k-point to the true top, and the gap of 4.7 eV is HSE06's by our DFT code.", "As the Fermi level rises through the gap, the defect's charge goes from +1 to 0. (+1/0) isn't settled: at a charge of 0, the study in r²SCAN, with self-interaction taken out, traps its electron, and the hybrid binds it less than that study does, and by under 0.6 eV if at all, on a structure from that study. It isn't known whether the defect can turn negative.", "Counting from the valence-band top, the study from r²SCAN's energies, in the same gap, has (+1/0) at 4.24 eV. That study's energy at a charge of 0 isn't plain r²SCAN's, whose self-interaction tends to spread a carrier. The trapped electron's energy is taken from its orbital, as calculated in the same structure without that carrier.", "At a charge of +1, it has 8 O at 2.44 to 3.26 Å and 3 Mg at 3.13 to 3.30 Å, where Ba had 8 O at 2.77 to 3.08 Å and 3 Mg at 3.23 to 3.30 Å.", "With self-interaction taken out, the study in r²SCAN traps an electron 0.44 eV from the conduction-band bottom, at a charge of 0. Methods can differ by half an eV or more on such a carrier, even on one structure.", "The 4f electrons of Nd are held in the core, so any band edge, level or trapping that they would bring is left out. At a charge of −1 the extra electrons spread widely from each of the search's usual starting structures that settled in PBEsol, whose conduction band lies too low. So four distorted starting structures were relaxed again at a k-point where that band lies 0.92 eV higher. None gave a settled structure with those electrons localised in the gap. A DX centre isn't ruled out.", "These further numbers aren't settled. A state at a charge of 0 isn't counted, since a carrier is bound less than in r²SCAN with its self-interaction taken out. If it is counted, then by HSE06's own states, at +1 and 0, (+1/0) lies 0.12 eV below the conduction-band bottom.", "No starting structure put a second electron into the first one's distortion, so a state with two may lie lower than any here, which would deepen its level or add one.", "HSE06 often makes so wide a gap too narrow, by a few tenths of an eV or, in the widest, by over 2 eV, so levels may lie further from one edge or both than is given, and one just inside the true gap may be missed.", "The remaining notes are on the crystal's structure and ground state.", "The crystal's relaxation began in space group Pnma with 16 atoms in the primitive cell, and ended within 0.03 Å of the higher symmetry of space group Cmcm.", "Another structure of this formula, one from the Materials Project in space group P3_121, lies 17 meV per atom below the crystal."]}, "run_times": {"this_property": ["Our DFT code, r²SCAN single point (8 atoms, 80 k-points): 7 s on 4 vCPUs (Intel Xeon).", "Our DFT code, HSE06 single point with band energies (8 atoms, 48 k-points, bands at 1 k-point): 15 s on 16 vCPUs (Intel Xeon).", "Our DFT code, r²SCAN single point with band energies (8 atoms, 162 k-points, bands at 4 k-points): 9 s on 4 vCPUs (Intel Xeon).", "Our DFT code, r²SCAN DFPT Γ-point phonons, permittivity and Born charges with their ground state (8 atoms, 80 k-points, further k-points of its own for the field's response): 12 s on 16 vCPUs (AMD EPYC).", "pydefect, finite-size charge corrections, 14 runs: 1 to 2 s each on 4 vCPUs (AMD EPYC), summing to 26 s.", "Its runs, timed or not, include those on the perfect crystal, and the semilocal search for the defect's structures."]}}